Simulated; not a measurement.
{"material": "amorphous Si₄₉Al₂₆Ba₂₅ oxide", "nominal_atomic_percent": {"Al": 9.92, "Ba": 9.54, "O": 61.83, "Si": 18.7}, "how_its_cells_were_made": "The learned potential PET-MAD-S 1.6 cooled 6 melts of about 101 atoms (starting temperature 4000 to 4300 K) at 88 to 96 K/ps, with its pressure corrected to DFT's, to 45% of their starting temperature, and then to 300 K in a few ps. VASP, in r²SCAN+rVV10 without spin, then relaxed each glass's atoms and volume at 0 K. Springs kept the hot anions from pairing. So fast a quench leaves more disorder than a real glass has, and the composition may really crystallise or unmix.", "cell": "Number 4 of 6. One cell's values scatter about the glass's.", "atoms_in_the_cell": {"Al": 10, "Ba": 10, "O": 63, "Si": 19}, "structure": {"method": "A learned potential's quench, last relaxed in r²SCAN+rVV10 by our DFT code.", "cubic_cell_side_angstrom": 11.427, "positions_angstrom": {"Al": [[2.75, 9.56, 10.79], [5.32, 9.58, 9.08], [8.92, 4.83, 2.1], [5.19, 1.01, 8.55], [5.82, 7.57, 5.27], [8.92, 6.45, 5.76], [0.15, 1.71, 5.71], [8.46, 8.57, 4.08], [4.56, 4.6, 0.21], [7.25, 0.68, 5.04]], "Ba": [[1.06, 9.62, 7.62], [4.84, 1.9, 3.06], [2.86, 8.52, 3.88], [6.52, 6.1, 8.58], [6.3, 7.99, 0.48], [0.24, 7.2, 0.38], [9.14, 9.3, 9.43], [0.76, 3.09, 0.98], [9.12, 1.87, 7.9], [2.37, 3.44, 8.62]], "O": [[3.16, 2.13, 4.94], [3.27, 10.97, 6.03], [4.07, 8.66, 8.15], [8.07, 11.28, 6.35], [7.72, 9.16, 2.61], [4.37, 6.2, 10.86], [5.17, 9.2, 5.36], [9.61, 7.24, 4.21], [2.32, 7.91, 10.33], [11.1, 0.57, 0.15], [1.94, 5.3, 10.61], [7.27, 0.34, 3.3], [1.51, 1.32, 6.76], [9.49, 11.26, 2.06], [10.7, 0.08, 9.01], [6.66, 8.49, 9.35], [2.54, 3.65, 2.9], [10.91, 5.51, 5.07], [11.19, 7.63, 9.05], [2.58, 0.82, 0.8], [10.53, 9.41, 0.49], [0.65, 2.28, 4.15], [6.23, 4.23, 3.98], [2.46, 9.54, 1.1], [7.57, 2.36, 5.36], [8.2, 3.92, 9.56], [8.26, 6.42, 10.63], [0.67, 10.97, 2.24], [2.44, 7.71, 6.31], [8.12, 4.93, 5.64], [9.32, 4.28, 0.48], [0.77, 7.29, 3.28], [0.42, 5.43, 7.52], [3.57, 3.12, 0.22], [9.31, 9.98, 4.49], [7.57, 7.69, 5.41], [3.23, 11.09, 3.11], [4.09, 1.74, 7.32], [7.25, 10.83, 0.77], [1.56, 10.68, 10.05], [5.33, 10.81, 7.66], [10.51, 0.41, 5.92], [5.05, 5.02, 1.8], [4.45, 9.72, 10.61], [10.49, 5.57, 2.4], [8.7, 3.63, 3.32], [10.93, 3.2, 6.47], [9.4, 6.46, 7.45], [1.75, 4.23, 5.53], [9.98, 9.45, 7.0], [4.97, 6.73, 6.54], [5.45, 6.85, 3.7], [3.9, 1.29, 9.78], [7.41, 1.86, 11.07], [5.55, 0.4, 5.26], [0.97, 1.98, 9.97], [5.87, 4.07, 10.61], [6.29, 11.34, 9.76], [10.41, 5.2, 9.65], [6.42, 2.33, 8.65], [5.17, 0.99, 0.59], [7.5, 5.89, 2.29], [3.3, 6.19, 8.46]], "Si": [[6.05, 5.51, 2.96], [4.89, 10.61, 6.08], [6.52, 0.48, 11.24], [7.98, 10.76, 2.28], [7.72, 3.77, 4.59], [0.41, 0.47, 10.08], [2.27, 10.97, 1.86], [3.63, 7.36, 7.3], [6.9, 3.02, 10.02], [3.04, 1.17, 6.27], [10.8, 10.8, 1.22], [0.28, 4.59, 6.14], [9.03, 5.03, 10.51], [10.96, 6.43, 3.68], [3.76, 1.54, 11.34], [9.51, 10.56, 5.97], [2.02, 3.14, 4.28], [10.71, 6.26, 8.41], [2.94, 6.44, 10.07]]}}, "density": {"method": "The volume that VASP's r²SCAN+rVV10 gave after the learned potential's quench.", "known_error": "It was 4% from the measured density (root mean square) in 45 oxide glasses and dense films.", "g_per_cm3": 3.54}, "thermal_conductivity": {"method": "Calculated by the harmonic theory of Allen and Feldman, in r²SCAN+rVV10 without spin, by our plane-wave PAW DFT code. That relaxed the cell's atoms again at its volume, to 0.003 eV/Å, and found its force constants by perturbation theory, at 500 eV and Γ. They were interpolated to 4×4×4 wavevectors, with the long-ranged forces of the Born charges. A mode's diffusivity sums its couplings to the others by the heat flux, and we gave that sum's delta function a Gaussian's standard deviation of 1.3 meV, which is four spacings of the lower half of the modes. The modes have Bose–Einstein statistics, and the structure is frozen at every temperature. Anharmonicity, the long free paths of sound waves, any electrons' heat and a film's interfaces are left out.", "known_error": "It usually reads low, and it failed its check on films. For about 55 bulk oxide glasses at room temperature, it gave a median 0.8 of the measured value, and 0.65 to 1.1 for eight in ten. About a quarter of those were measured as diffusivities, which we multiplied by our own heat capacities. For 19 oxide and nitride films the median was 0.8 too, but that range was 0.5 to 1.6, and it predicted the changes between one laboratory's films no better than assuming none. In–Zn and In–Ga–Zn oxides read 0.45 to 0.75, and no oxide of Hf or Zr could be checked. Other temperatures are nearly unchecked, and the cold values can be much lower still, as Si₃N₄'s was at 100 K.", "at_300_k_w_per_m_k": 0.656, "along_x_y_and_z_at_300_k_w_per_m_k": [0.612, 0.689, 0.667], "by_temperature_w_per_m_k": {"100 K": 0.346, "150 K": 0.465, "200 K": 0.549, "250 K": 0.61, "300 K": 0.656, "400 K": 0.718, "500 K": 0.757, "600 K": 0.782}}, "dielectric_response": {"method": "Perturbation theory in r²SCAN+rVV10 by our DFT code, on a shifted 2×2×2 mesh, with the ions' part from the harmonic modes at Γ. One soft mode can dominate that part in a cell.", "known_error": "These weren't themselves checked against measurements. In 356 oxide cells both constants were a median 2% above those of a method in VASP, whose static constant erred by about 25% against measured oxides. That one was 1.6 to 1.8 times too high for five of nine films with much La or Zr, and only 0.4 to 0.6 of the four highest measured constants, those of Nb₂O₅, SrTa₂O₆, LaLuO₃ and a bismuth borate.", "electronic_dielectric_constant": 2.63, "static_dielectric_constant": 9.22, "mean_born_charges_e": {"Al": 2.7, "Ba": 2.61, "O": -1.77, "Si": 3.07}}, "run_times": ["r²SCAN+rVV10 relaxation, perturbation theory with a field and Allen–Feldman sums in our DFT code (102 atoms): 544 s on 16 vCPUs (AMD EPYC)."]}